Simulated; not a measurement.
{"formula": "RbPrCr2O8", "space_group": "P-3m1", "property": "electric field gradients and quadrupole couplings", "method": {"name": "r²SCAN", "program": "our DFT code", "known_error": "In our tests on 74 crystals, 83 quadrupole couplings of various elements lay typically 10% from the measured ones, and within 25% four times in five, though small ones can be far off."}, "notes": ["The gradients are for atoms at rest. Vzz is the tensor's principal value of largest size. A coupling is the size of eQVzz/h, for the isotope's tabulated quadrupole moment Q (Stone, IAEA, INDC(NDS)-0833, 2021). A site's number counts its element's sites in the structure's order.", "Any hyperfine field from the 4f moments of Pr is left out.", "The remaining notes are on the crystal's structure and ground state.", "Pr is calculated as trivalent, with its 4f electrons held in the core, so their moment and levels are left out. Its PAW file is pslibrary's, regenerated with an added f projector that was set by agreement with VASP.", "Pr's filled 4f level can really lie above the anions' bands, and narrow the gap greatly.", "The gap in r²SCAN is usually too narrow, unless a real 4f level lies inside it."], "structure": {"cell": {"a": 5.841, "c": 7.961}, "sites": [["Rb", "1a", 0, 0, 0], ["Pr", "1b", 0, 0, 0.5], ["Cr", "2d", "1/3", "2/3", 0.2388], ["O", "2d", "1/3", "2/3", 0.0387], ["O", "6i", 0.1791, 0.8209, 0.3079]], "relaxed_in": "r²SCAN", "starting_structure": "a calculated one from the Alexandria database"}, "values": {"sites": {"Rb": {"Vzz_1e21_V_per_m2": -2.96, "asymmetry": 0.0, "Vzz_axis": "along c", "isotope": "87Rb", "quadrupole_coupling_size_MHz": 9.56, "highest_NQR_line_MHz": 4.78}, "Pr": {"Vzz_1e21_V_per_m2": null}, "Cr": {"Vzz_1e21_V_per_m2": -0.76, "asymmetry": 0.0, "isotope": "53Cr", "quadrupole_coupling_size_MHz": 2.75, "highest_NQR_line_MHz": 1.37}, "O1": {"Vzz_1e21_V_per_m2": 2.06, "asymmetry": 0.0, "isotope": "17O", "quadrupole_coupling_size_MHz": 1.27, "highest_NQR_line_MHz": 0.382}, "O2": {"Vzz_1e21_V_per_m2": 3.87, "asymmetry": 0.54, "isotope": "17O", "quadrupole_coupling_size_MHz": 2.4, "highest_NQR_line_MHz": 0.684}}}, "ground_state": {"method": "r²SCAN", "program": "our DFT code", "energy_above_hull_meV_per_atom": 12, "magnetic_order_without_4f_moments": "none"}, "notes_on_the_results": {"notes": ["In 10²¹ V/m², Vzz comes out as −12.1 (asymmetry 0.00) at Pr. That isn't given as a value, since the 4f electrons are frozen as a round shell, which leaves out their own gradient."]}, "run_times": {"this_property": ["Our DFT code, r²SCAN single point with electric field gradients (12 atoms, 240 k-points): 24 s on 4 vCPUs (Intel Xeon)."]}}